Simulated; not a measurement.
{"what": "The passage of one Cs atom through graphene with a divacancy.", "series": ["Metals through graphene with a divacancy (the metal changes)", "Cs through openings in graphene (the opening changes)", "Cs through sheets with a divacancy (the sheet changes)"], "method": "Plane-wave PAW DFT in our DFT code, with a smooth cutoff about 390 eV, Gaussian smearing of 0.05 eV, a dipole correction and a search for lower electronic states at each minimum and top. Structures, and every value that names no other method, are from r²SCAN+rVV10 on a shifted 2×2 k-mesh, at its own lattice constant. The values of HSE06+rVV10, rev-vdW-DF2, RPBE are single points at those structures, and not their own minima or saddles. HSE06's rVV10 has our DFT code's own fitted damping. RPBE has no dispersion. Each value under energies includes the change that r²SCAN+rVV10 gave on a shifted 4×4 k-mesh. The periodic cell is neutral, with one guest, and the sheet free-standing, with no substrate, metal film or field. Energies are static, with no zero-point or thermal terms, and with collinear spin and no spin–orbit coupling.", "search": "The learned potential PET-MAD-S 1.6 proposed the structures: it dropped the atom on up to ten spots of each face (or of one, where they're alike) and put it at 16 random places in the sheet, all within 2.5 Å of the defect's middle, and relaxed 8 ways through, of which 1 had its minima relaxed in DFT. The minima and tops given here were then relaxed in r²SCAN+rVV10, with every atom free and the cell fixed, the tops by a climbing elastic band. The atom was also dropped into the widest channel in r²SCAN+rVV10 itself. The path is the lowest over all those hops, which may be joined through copies by symmetry. Hops that looked far lower than the highest weren't climbed. No path was tried on which the atom stays behind in place of one of the sheet's, so a lower route may exist.", "lab_check": "The barriers are unchecked, as we found no measured one for a metal's passage through a known opening. Against related measurements, mostly on supported sheets or bulk crystals, r²SCAN+rVV10 missed two of our marks. Taking a top under the free atom's energy plus 0.3 eV as passable, it gave 4 of 5 reported outcomes (3 of them inferred with DFT's help), but not the only one that was blocked, Au at bilayer silica. For K on graphene it gave a binding 46% (0.46 eV) stronger, and a height just over 7% lower, than those on graphite, against marks of 25% and 7%. It met our marks on 6 bond lengths in graphene's holes (1.2% off on average; 4 are EXAFS fits of N-doped carbon powders) and on adatoms' sites and magnetism (5 of 6 right, but not Co's site).", "known_errors": "The search can miss a lower path or minimum. A second one, with other random starts and twice the effort, moved 5 of 58 random cases' barriers by over 0.1 eV: one down by 0.4 eV (53%), and four up by 8 to 14%. Another learned potential led DFT to a barrier over 0.1 eV lower in 2 of 27 (by 4 to 5%), and to such a deeper minimum in 1 of 28 (by 7% of its binding). Cells about twice as large moved 10 barriers by 0.05 eV on average (1.5% of their mean, but 45% of the smallest), and their binding energies by up to 7%, though the cases that depend most on the k-mesh weren't among them. In 4 cases VASP, on the same structures, differed by up to 0.02 eV in the barrier (at most 8%) and up to 0.13 eV in the binding energy (29% of that one).", "definitions": "A minimum counts if the guest has pulled none of the sheet's atoms from its place and lies within 3.3 Å of the defect's axis, or else only where no other was found. A landing is the lowest such one that an atom dropped from that side relaxed into, which can lie within the sheet, or at which the proposed paths stopped at over 0.5 Å from the middle on that side, if the way from there has the same top. A barrier is the path's top over that landing, so it leaves out the energy to get away again afterwards. The binding energy is the free atom's and the empty sheet's, less that of the deepest minimum that counts, which needn't lie on the path. A height is over the sheet's middle plane, as that lies about the atom. The solid metal is bcc Cs.", "empty_sheet": {"cell": "C70", "unstrained_lattice_constant_A": 2.455, "faces_are_alike": true, "widest_straight_channel_radius_to_the_nuclei_A": 1.77, "buckling_A": 0.01, "cell_moment_muB": {"r²SCAN+rVV10": 0.0, "HSE06+rVV10": 0.0, "rev-vdW-DF2": 0.0, "RPBE": 0.0}, "work_function_of_the_upper_face_eV": 4.47, "about": "This is the lowest form that was found from starts near the plain cut. One whose atoms have hopped to other sites could be lower.", "largest_move_as_the_opening_relaxed_A": 0.34}, "free_atom_moment_muB": {"r²SCAN+rVV10": 1.0, "HSE06+rVV10": 1.0, "rev-vdW-DF2": 1.0, "RPBE": 1.0}, "energies": {"barrier_from_above_eV": {"r²SCAN+rVV10": 8.05, "HSE06+rVV10": 8.19, "rev-vdW-DF2": 7.94, "RPBE": 8.33}, "binding_energy_eV": {"r²SCAN+rVV10": 2.64, "HSE06+rVV10": 2.6, "rev-vdW-DF2": 2.39, "RPBE": 1.95}, "top_over_the_free_atom_eV": {"r²SCAN+rVV10": 5.4, "HSE06+rVV10": 5.59, "rev-vdW-DF2": 5.56, "RPBE": 6.38}, "deepest_minimum_over_the_solid_metal_eV": {"r²SCAN+rVV10": -1.87}, "top_over_the_solid_metal_eV": {"r²SCAN+rVV10": 6.18}, "deepest_minimum_over_an_adatom_on_the_perfect_sheet_eV": {"r²SCAN+rVV10": -0.9, "HSE06+rVV10": -0.95, "rev-vdW-DF2": -0.85, "RPBE": -0.85}, "top_over_an_adatom_on_the_perfect_sheet_eV": {"r²SCAN+rVV10": 7.15, "HSE06+rVV10": 7.24, "rev-vdW-DF2": 7.09, "RPBE": 7.48}}, "agreement": {"barrier_from_above": "The 4 functionals span 0.39 eV (5% of r²SCAN+rVV10's value), and agree on the sign.", "binding_energy": "The 4 functionals span 0.69 eV (26% of r²SCAN+rVV10's value), and agree on the sign.", "top_over_the_free_atom": "The 4 functionals span 0.98 eV (18% of r²SCAN+rVV10's value), and agree on the sign."}, "rates": {"about": "log₁₀ of the passages a second of an atom at the upper landing, by Arrhenius's law with an assumed, and not calculated, attempt frequency of 10¹³ per second. It leaves out getting away on the far side, and the atom's leaving by easier ways.", "at_100_C": {"r²SCAN+rVV10": -95.7, "HSE06+rVV10": -97.6, "rev-vdW-DF2": -94.2, "RPBE": -99.5, "spread_in_decades": 5.3}, "at_400_C": {"r²SCAN+rVV10": -47.3, "HSE06+rVV10": -48.3, "rev-vdW-DF2": -46.4, "RPBE": -49.4, "spread_in_decades": 2.9}}, "landing_from_above": {"height_A": 2.7, "nearest_neighbours_A": {"C": [3.23, 3.23, 3.23, 3.23]}, "guest_hirshfeld_moment_muB": 0.0, "guest_bader_charge_e": 0.88, "largest_move_of_a_sheet_atom_A": 0.05, "cell_moment_muB": {"r²SCAN+rVV10": 0.0, "HSE06+rVV10": 0.0, "rev-vdW-DF2": 0.0, "RPBE": 0.0}, "work_function_of_the_upper_face_eV": 3.16}, "top_of_the_path": {"height_A": -0.79, "nearest_neighbours_A": {"C": [2.2, 2.22, 2.34, 2.35, 2.81, 2.86, 2.87, 2.89, 3.15, 3.2, 3.24, 3.29]}, "guest_hirshfeld_moment_muB": 0.17, "guest_bader_charge_e": 1.09, "sheet_bonds_opened": ["C–C from 1.81 to 3.16 Å", "C–C from 1.81 to 3.13 Å"], "largest_move_of_a_sheet_atom_A": 1.31, "cell_moment_muB": {"r²SCAN+rVV10": 1.0, "HSE06+rVV10": 1.0, "rev-vdW-DF2": 1.0, "RPBE": 1.0}, "work_function_of_the_upper_face_eV": 4.18, "energy_of_bending_the_sheet_alone_eV": 4.67}, "path": {"about": "From above to below, in r²SCAN+rVV10, without the finer mesh. Energies count from the landing from above, and the images' include the smearing's entropy.", "steps": [{"minimum_eV": 0.0, "height_A": 2.7, "nearest_neighbours_A": {"C": [3.23, 3.23, 3.23, 3.23]}}, {"hop": "climbed", "top_eV": 8.09, "images_height_A": [2.7, 2.68, 1.84, 0.26, -0.02, -0.79, -2.34, -2.73, -2.7], "images_eV": [0.0, 1.32, 4.8, 7.87, 7.77, 8.09, 2.96, 0.76, 0.0], "images_cell_moment_muB": [0.0, 1.0, 1.0, 1.0, 1.0, 1.0, 1.0, 0.0, 0.0], "its_dips_relaxed": [{"minimum_eV": 7.78, "height_A": -0.01, "nearest_neighbours_A": {"C": [2.19, 2.19, 2.19, 2.19, 2.78, 2.78, 2.78, 2.78, 3.1, 3.1, 3.1, 3.1]}}]}, {"minimum_eV": 0.0, "height_A": -2.7, "nearest_neighbours_A": {"C": [3.23, 3.23, 3.23, 3.23]}}], "crosses_this_far_from_the_axis_A": 0.0}, "structures": {"about": "Cartesian positions in Å, from r²SCAN+rVV10, of the guest and of 24 of the sheet's atoms about its way.", "cell": [[14.728, 0.0, 0.0], [-7.364, 12.755, 0.0], [0.0, 0.0, 14.0]], "empty": ["C -1.94 2.46 0.00", "C -0.87 1.54 0.00", "C -1.89 3.87 0.00", "C 1.89 -3.87 0.01", "C 0.87 -1.54 0.00", "C 1.94 -2.46 0.00", "C 1.77 0.02 0.00", "C 3.10 -0.45 0.00", "C 0.43 2.20 0.00", "C 1.69 1.48 0.00", "C -0.64 4.52 0.00", "C 0.53 3.72 0.00", "C 3.20 -1.84 0.01", "C 4.29 0.30 0.00", "C 2.95 2.32 0.00", "C 4.23 1.71 0.00", "C -4.29 -0.30 0.00", "C -2.95 -2.32 0.00", "C -3.10 0.45 0.00", "C -1.77 -0.02 0.00", "C -3.20 1.84 0.00", "C -0.53 -3.72 0.00", "C -1.69 -1.48 0.00", "C -0.43 -2.20 0.00"], "landing_from_above": ["Cs 0.00 0.00 2.69", "C -1.95 2.45 0.00", "C -0.90 1.50 -0.03", "C -1.89 3.86 0.00", "C 1.89 -3.86 0.00", "C 0.90 -1.50 -0.02", "C 1.95 -2.45 0.00", "C 1.75 -0.02 -0.02", "C 3.10 -0.46 0.00", "C 0.43 2.19 -0.02", "C 1.68 1.47 -0.02", "C -0.64 4.52 0.00", "C 0.53 3.71 -0.01", "C 3.21 -1.85 0.00", "C 4.29 0.29 0.00", "C 2.94 2.31 -0.01", "C 4.23 1.71 0.00", "C -4.29 -0.29 0.00", "C -2.94 -2.31 -0.01", "C -3.10 0.46 0.00", "C -1.75 0.02 -0.02", "C -3.21 1.85 0.00", "C -0.53 -3.71 -0.01", "C -1.68 -1.47 -0.02", "C -0.43 -2.19 -0.02"], "top_of_the_path": ["Cs 0.00 0.15 -1.05", "C -1.83 2.50 0.12", "C -0.60 1.90 0.40", "C -1.84 3.92 0.19", "C 1.84 -3.93 -0.30", "C 0.62 -2.10 -1.16", "C 1.83 -2.54 -0.61", "C 1.98 0.52 -0.11", "C 3.08 -0.32 -0.20", "C 0.63 2.55 0.43", "C 1.89 1.84 0.29", "C -0.61 4.64 0.34", "C 0.63 3.96 0.44", "C 3.05 -1.76 -0.39", "C 4.31 0.37 0.05", "C 3.12 2.53 0.39", "C 4.32 1.79 0.25", "C -4.31 -0.37 -0.23", "C -3.11 -2.54 -0.38", "C -3.09 0.33 -0.45", "C -2.10 -0.49 -1.03", "C -3.04 1.76 -0.15", "C -0.64 -3.96 -0.37", "C -1.93 -1.88 -0.83", "C -0.65 -2.62 -0.85"]}, "run_times": ["relaxation with r²SCAN+rVV10 in our DFT code (2 atoms): 4 s on 8 vCPUs (AMD EPYC).", "starting structures, relaxed by the learned potential PET-MAD-S 1.6 (70 atoms): 71 s on 4 vCPUs (AMD EPYC).", "r²SCAN+rVV10 relaxations in our DFT code, with searches for lower electronic states, 21 runs (70 to 71 atoms): 85 to 270 s each on 16 vCPUs (AMD EPYC).", "a search for resting places and paths, by the learned potential PET-MAD-S 1.6 (71 atoms): 817 s on 8 vCPUs (AMD EPYC).", "r²SCAN+rVV10 climbing elastic band in our DFT code, with a search for lower electronic states at its top, 2 runs (71 atoms): 500 to 2,066 s each on 16 vCPUs (AMD EPYC).", "single points in our DFT code, with searches for lower electronic states, by r²SCAN+rVV10, rev-vdW-DF2, RPBE, 4 runs (1 to 71 atoms): 42 to 648 s each on 16 vCPUs (AMD EPYC).", "HSE06+rVV10 single point in our DFT code, started from r²SCAN+rVV10's, with searches for lower electronic states, 4 runs (1 to 71 atoms): 11 to 34 s each on one H200.", "single points in our DFT code, with searches for lower electronic states, by r²SCAN+rVV10 (70 atoms): 123 s on 16 vCPUs (AMD EPYC).", "r²SCAN+rVV10 relaxation of the solid metal in our DFT code (1 atoms): 24 s on 8 vCPUs (AMD EPYC)."]}